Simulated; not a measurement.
{"formula": "Sr2Pd4GeSi3", "space_group": "P-4m2", "property": "orbital make-up of the electronic states", "method": {"name": "r²SCAN, with Löwdin's projections of the states", "program": "our DFT code", "known_error": "In our tests on 61 crystals, our DFT code and VASP agreed within 0.05 eV on a centre and 1 point on a share nine times in ten, but another choice of orbitals often changes a share by 10 to 60% of itself, and typically moves a centre by 0.1 eV, or by 0.3 for an early metal's d and 0.7 for a metal's p."}, "notes": ["Our DFT code projects the states on free atoms' orbitals, made orthogonal by Löwdin's method, and our own script averages over energy, so counts and shares are approximate.", "A shell's centre is the mean energy of the middle 80% of its filled states, over all its element's atoms, and its marks are the means around their 10% and 90% points. Its count includes its share of the bonds, so a formally empty shell has one too.", "Energies are from the Fermi level, and states are counted down to −12 eV, or −17 for Ge 4s, Ge 4p and Si 3p. A shell may have gaps between its marks, so its centre is a mean and needn't be a level. Weight in a distant band can pull a mark far out, and the centre too.", "Densities of states are of both spins, and are converged to about 5%, except beside narrow peaks and in dips. Those at the Fermi level are averaged over about 0.1 eV, so beside a steep edge they take in its tail.", "The rest of the states lies in shells that aren't named, such as most elements' outer s, or in no orbital, as between the atoms. Most metals' empty p shells aren't projected on, so their neighbours' counts and shares take in part of that weight.", "The empty d shell of Sr is projected on for the shares, and not for the counts.", "The d shell of Sr is wide enough to take in part of the neighbours' states, so its weight at the Fermi level can be too high."], "values": {"filled_shells": {"Pd 4d": {"electrons_per_atom": 9.3, "centre_eV": -3.8, "lower_mark_eV": -5.3, "upper_mark_eV": -2.2}, "Ge 4s": {"electrons_per_atom": 1.5, "centre_eV": -8.65, "lower_mark_eV": -10.6, "upper_mark_eV": -2.2}, "Ge 4p": {"electrons_per_atom": 3.0, "centre_eV": -3.14, "lower_mark_eV": -6.6, "upper_mark_eV": -0.5}, "Si 3p": {"electrons_per_atom": 3.0, "centre_eV": -3.1, "lower_mark_eV": -5.4, "upper_mark_eV": -0.4}}, "states_at_the_fermi_level_per_eV_per_atom": 0.45, "mean_states_per_eV_per_atom_in_ranges_from_the_fermi_level": {"−1.5 to 0 eV": 0.48, "−0.3 to 0 eV": 0.51, "0 to 0.3 eV": 0.41, "0 to 1.5 eV": 0.39}, "shares_at_the_fermi_level_percent": {"Si 3p": 36, "Pd 4d": 24, "Sr 4d": 19, "Ge 4p": 9, "Ge 4s": 1, "the rest": 10}, "states_at_the_fermi_level_per_eV_per_atom_of_its_element": {"Sr 4d": 0.43, "Pd 4d": 0.27, "Ge 4s": 0.062, "Ge 4p": 0.42, "Si 3p": 0.55}}, "structure": {"cell": {"a": 4.329, "c": 10.041}, "sites": [["Sr", "2g", 0, 0.5, 0.2532], ["Pd", "1a", 0, 0, 0], ["Pd", "1b", 0.5, 0.5, 0], ["Pd", "2g", 0, 0.5, 0.63], ["Ge", "1c", 0.5, 0.5, 0.5], ["Si", "1d", 0, 0, 0.5], ["Si", "2g", 0, 0.5, 0.8802]], "relaxed_in": "r²SCAN", "starting_structure": "a calculated one from the Alexandria database"}, "ground_state": {"method": "r²SCAN", "program": "our DFT code", "energy_above_hull_meV_per_atom": 35, "magnetic_order": "none"}, "notes_on_the_results": {"notes": ["Within 1.5 eV of the Fermi level the density of states, per eV and atom and averaged over about 0.1 eV, is highest (0.60) at −0.70 eV. Within 1.5 eV of the Fermi level it is lowest (0.25) at the upper end of that range."]}, "run_times": {"this_property": ["Our DFT code, r²SCAN single point with density of states, 2 runs (10 atoms, 256 k-points, 1,575-point k-mesh for the density of states): 23 to 29 s each on 16 vCPUs (AMD EPYC).", "Of these, the runs added for the analysis of the shells (methods run: r²SCAN) used 6.1 vCPU-minutes.", "Of these, the runs added for the analysis of the Fermi level (methods run: r²SCAN) used 7.7 vCPU-minutes.", "A calculation may also rest on runs that weren't added for it."]}}